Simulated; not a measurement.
{"property": "binding of a point defect to a dislocation", "host": "GaAs", "host_structure": "zinc-blende", "dislocation": "30° Shockley partial", "burgers_vector": "1/6⟨112⟩, 2.31 Å long", "line": "⟨110⟩", "glide_plane": "{111}", "core": "Ga core", "form": "glide set, with its core atoms paired along the line", "defect": "interstitial Ni", "series": ["Interstitials at the 30° Shockley partial (Ga core) in GaAs, by defect", "Interstitial Ni at the dislocations of GaAs, by dislocation"], "definition": "The defect's energy in the perfect crystal less that at its best place found at the core, each over the same cell without it, so that a positive value means attraction. The defect is defined by the atoms added and removed, and may take any shape. The main value has the Fermi level at the middle of each method's own gap, and on each side the charge that HSE06 makes stable there, among those found. The cores' own bands keep their filling.", "cell": "A periodic cell of 576 atoms, 16.0 Å long along the line, has two straight dislocations of opposite sign, joined by a ribbon of intrinsic stacking fault. Each lies 19 Å from the nearest other, and the cell was strained to cancel its mean stress, except along the line. The two cores are chemically unlike, and can carry opposite charges, which shifts each one's electrostatic potential. One dislocation takes the defect.", "method": "Plane-wave PAW DFT in our DFT code, at 0 K, with no vibrations or spin–orbit coupling. Every run has a cutoff of 330 eV (the middle of its fade, and below the program's default for many elements), with our DFT code's larger frozen core for As, and Gaussian smearing of 0.01 eV. r²SCAN relaxed the structures, at its own lattice. The values in HSE06 and a dielectric-dependent r²SCAN hybrid (8.6% exact exchange, which is 1/ε∞ in r²SCAN) are single points on those. Each supercell's energy follows our DFT code's search for lower electronic states, magnetic ones included. The reference is a perfect supercell of 576 atoms with the same length along the line. Forces are under 0.02 eV/Å, at the k-point (¼, ¼, ¼). Charged cells have Kumagai and Oba's correction, with r²SCAN's static permittivity (a mean of 13.7), and the two cells are aligned by the potential at the atoms farthest from the cores. A charge counts only where our own test finds its carriers bound to the defect, and not spread through the cell or along a core. A carrier that only a hybrid's own relaxation would trap is missed.", "search": "At the core the learned potential PET-OMat made 96 relaxations, from unlike hollows and other places and from random leaps. At each charge of the main search another learned potential relaxed 76 starts. In 104 more in all, the interstitial had changed places with a near atom. DFT relaxed 13 structures: the lowest of those, and at other charges its own lowest and some with a bond opened. The perfect crystal was searched likewise, with 6 in DFT.", "known_errors": "This kind of calculation missed its small check against measurements. In Si, r²SCAN binds neutral O 44% and neutral B 90% more strongly than measured, and neutral Au 53% more weakly, though measurements average over sites. A weaker check of sites, mostly against images of nitride alloys, passed with 9 of 10: in eight cases in GaN, AlN and diamond (four from one experiment) r²SCAN puts the solute on the observed side of the core, as its size alone would, and in GaN it picks the dislocation that gathers more Al, but not the one that gathers more Mg. Binding energies in other hosts, and the charge levels, are unchecked. In 15 repeats, a cell with 1.8 times the atoms changed r²SCAN's binding by 0.025 eV (3%) on average, and by up to 0.08 eV (20%) for a charged dopant in GaAs. In 5, a longer line changed it by 0.016 eV (1%) on average. In 29 random cases, two searches from different seeds, one twice as wide and neither with exchanges of atoms, gave main values within 0.05 eV in 25. For a vacancy and an interstitial in SiC they differed by 0.6 and 0.7 eV (19 and 66%). In 6 cases the energy at some charge differed by over 0.1 eV, so the other charges and the levels are less sure. On 67 bindings in 14 semiconductors, r²SCAN in VASP differed by 0.024 eV (2%) on average, and at most by 0.18 eV (43%), for Cu in InP. That leaves out five in which VASP ended in another spin state, and those in which it gave no value. In 58 tests of r²SCAN, PBEsol and RPBE on small cells, these settings gave forces within 0.5% of those at 600 eV with the default cores.", "charge": {"at_the_core": 0, "in_the_perfect_crystal": 0}, "binding_energy_eV": {"r²SCAN": 0.59, "HSE06": 0.55, "dielectric-dependent r²SCAN hybrid": 0.58}, "by_charge": {"+2": {"r²SCAN at the core": "3 Ga + 4 As at 2.37–2.80 Å, 0.0 μB", "r²SCAN in the perfect crystal": "leaves holes in a band"}, "+1": {"r²SCAN at the core": "3 As + 3 Ga at 2.28–2.62 Å, 1.0 μB", "r²SCAN in the perfect crystal": "3 As + 3 Ga at 2.35–2.50 Å, 1.0 μB", "binding_eV": {"r²SCAN": 0.65, "HSE06": 0.61}}, "0": {"r²SCAN at the core": "3 As + 3 Ga at 2.35–2.54 Å, 0.0 μB", "r²SCAN in the perfect crystal": "3 As + 3 Ga at 2.39–2.43 Å, 0.0 μB", "binding_eV": {"r²SCAN": 0.59, "HSE06": 0.55}}, "−2": {"r²SCAN at the core": "changes the other dislocation's bonds, probably by passing carriers to it", "r²SCAN in the perfect crystal": "leaves electrons in a band"}}, "charge_levels": {"about": "Transitions between the charges that count, in eV above the perfect crystal's valence edge, so with no shallow, hydrogen-like ones. HSE06 has only the charges that r²SCAN makes stable in or near its gap, at the core or in the crystal. The core's are given only within the window in which the clean core stays neutral, as judged by the clean array's bands and by opening a bond to trap two carriers.", "r²SCAN": {"crystal's_gap": 0.96, "in_the_perfect_crystal": {"+1/0": 0.17}, "window": [0.18, 0.88], "at_the_core": {"+2/+1": 0.23, "+1/0": 0.23}, "binding_eV_with_the_Fermi_level_at_the_window's_ends": [0.59]}, "HSE06": {"crystal's_gap": 1.36, "in_the_perfect_crystal": {"+1/0": 0.6}, "window": [0.42, 1.27], "at_the_core": {"+1/0": 0.67}, "binding_eV_with_the_Fermi_level_at_the_window's_ends": [0.61, 0.55]}}, "by_place": {"about": "r²SCAN's binding at each unlike place that it relaxed, with the charge 0 there and in the perfect crystal.", "columns": ["x from the core's middle (Å)", "y", "the clean site's volume (% over the crystal's)", "nearest atoms", "binding (eV)"], "rows": [[0.1, -1.4, 3.6, "3 As + 3 Ga at 2.35–2.54 Å", 0.59], [0.2, -1.5, 3.4, "3 Ga + 3 As at 2.32–2.51 Å", 0.55], [-1.3, -1.0, 1.0, "3 As + 4 Ga at 2.36–2.57 Å", 0.39], [3.7, -1.4, 2.1, "2 Ga + 3 As at 2.27–2.38 Å", 0.38], [-4.1, -0.2, 0.6, "3 Ga + 3 As at 2.31–2.65 Å", 0.23]]}, "structures_in_r²SCAN": {"about": "Of the main states. Atoms are given in Å from the guest, with z along the line, and at the core y normal to {111}. The crystal's nearest neighbours are 2.45 Å apart. An interstitial's clean site is the six nearest atoms of the clean cell. A Löwdin charge depends on its basis, and suits only a comparison of the two places.", "clean_core": {"period_ang": 8.02, "in_8.02_ang_of_line": {"rings_of_3_4_5_or_7_atoms": {"5": 3}, "atoms_without_their_four_usual_neighbours": {"Ga bonded to 3 As and 1 Ga": 2}}, "shortest_and_longest_bonds_ang": {"Ga–As": [2.41, 2.56], "Ga–Ga": [2.48, 2.48]}, "least_and_greatest_bond_angle_deg": [88, 129]}, "at_the_core": {"ang_from_the_core's_middle": 1.4, "side": "away from the extra half-plane (stretched)", "clean_site's_Voronoi_volume_percent_over_the_crystal's": 3.6, "nearest_atoms": "3 As + 3 Ga at 2.35–2.54 Å", "host_atoms_that_moved_over_0.3_bonds": 0, "Lowdin_charge_e": 0.52, "moment_added_to_the_cell_muB": 0.0, "atoms": ["Ni 0.00 0.00 0.00", "As 2.07 1.11 0.02", "Ga 1.89 -1.37 -0.39", "As -0.63 -2.11 -0.98", "Ga -0.04 2.13 1.16", "As -2.18 1.02 0.62", "Ga -1.82 -1.43 1.05", "Ga -1.88 -1.33 -3.02", "As -0.54 -2.16 3.13", "Ga -3.22 1.91 -1.42", "As -1.98 1.11 -3.37", "As 3.02 -2.25 1.59", "Ga 0.04 2.12 3.63", "Ga 3.22 1.89 -1.99", "Ga 1.83 -1.40 3.57", "Ga 3.29 1.87 2.03"]}, "in_the_perfect_crystal": {"nearest_atoms": "3 As + 3 Ga at 2.39–2.43 Å", "host_atoms_that_moved_over_0.3_bonds": 0, "Lowdin_charge_e": 0.48, "moment_added_to_the_cell_muB": 0.0, "relaxation_volume_from_the_cell's_pressure_ang3": 7.4, "atoms": ["Ni 0.00 0.00 0.00", "As -0.11 1.21 2.05", "As -0.11 1.21 -2.05", "As 1.07 -2.14 0.00", "Ga -1.34 2.02 0.00", "Ga -0.16 -1.31 -2.04", "Ga -0.16 -1.31 2.04", "As 3.33 1.18 0.00", "Ga 2.20 2.01 -2.02", "Ga 2.20 2.01 2.02", "Ga 3.37 -1.28 0.00", "Ga -3.60 -1.27 0.00", "As -3.64 1.18 0.00", "As -2.47 -2.11 -2.02", "As -2.47 -2.11 2.02"]}}, "run_times": ["r²SCAN relaxation of the host alone in the dipole's cell, with a search for lower electronic states, in our DFT code (576 atoms): 48 s on one H200.", "a search of a defect's sites and shapes, with the learned potential PET-OMat, 2 runs (576 atoms): 184 to 305 s each on 16 vCPUs (AMD EPYC, Intel Xeon).", "r²SCAN relaxation of the defect in the dipole's cell, with a search for lower electronic states, in our DFT code, 3 runs (577 atoms): 100 to 118 s each on one H100.", "r²SCAN relaxation of the defect in the dipole's cell, with a search for lower electronic states, in our DFT code, 10 runs (577 atoms): 61 to 321 s each on one H200.", "relaxations with a learned potential, and not DFT, 12 runs (577 atoms): 6 to 16 s each on one shared H100.", "HSE06 single point of the defect in the dipole's cell, with a search for lower electronic states, in our DFT code, 3 runs (577 atoms): 120 to 408 s each on one H200.", "HSE06 single point of the host alone in the dipole's cell, with a search for lower electronic states, in our DFT code (576 atoms): 93 s on one H100.", "r²SCAN relaxation of carriers that the clean core traps, in the dipole's cell, with a search for lower electronic states, in our DFT code, 2 runs (576 atoms): 45 to 261 s each on one H200.", "HSE06 single point of carriers that the clean core traps, in the dipole's cell, with a search for lower electronic states, in our DFT code (576 atoms): 93 s on one H200.", "dielectric-dependent r²SCAN hybrid single point of the defect in the dipole's cell, with a search for lower electronic states, in our DFT code (577 atoms): 154 s on one H200.", "dielectric-dependent r²SCAN hybrid single point of the host alone in the dipole's cell, with a search for lower electronic states, in our DFT code (576 atoms): 113 s on one H200.", "r²SCAN relaxation of the host alone in the perfect supercell, with a search for lower electronic states, in our DFT code (576 atoms): 41 s on one H100.", "r²SCAN relaxation of the defect in the perfect supercell, with a search for lower electronic states, in our DFT code, 6 runs (577 atoms): 60 to 193 s each on one H200.", "HSE06 single point of the defect in the perfect supercell, with a search for lower electronic states, in our DFT code, 2 runs (577 atoms): 115 to 360 s each on one H200.", "HSE06 single point of the host alone in the perfect supercell, with a search for lower electronic states, in our DFT code (576 atoms): 87 s on one H200.", "dielectric-dependent r²SCAN hybrid single point of the defect in the perfect supercell, with a search for lower electronic states, in our DFT code (577 atoms): 143 s on one H200.", "dielectric-dependent r²SCAN hybrid single point of the host alone in the perfect supercell, with a search for lower electronic states, in our DFT code (576 atoms): 114 s on one H200."]}